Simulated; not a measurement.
{"formula": "RbGe3NbO9", "space_group": "P-6c2", "property": "orbital make-up of the electronic states", "method": {"name": "r²SCAN, with Löwdin's projections of the states", "program": "our DFT code", "known_error": "In our tests on 61 crystals, our DFT code and VASP agreed within 0.05 eV on a centre and 1 point on a share nine times in ten, but another choice of orbitals often changes a share by 10 to 60% of itself, and typically moves a centre by 0.1 eV, or by 0.3 for an early metal's d and 0.7 for a metal's p."}, "notes": ["Our DFT code projects the states on free atoms' orbitals, made orthogonal by Löwdin's method, and our own script averages over energy, so counts and shares are approximate.", "A shell's centre is the mean energy of the middle 80% of its filled states, over all its element's atoms, and its marks are the means around their 10% and 90% points. Its count includes its share of the bonds, so a formally empty shell has one too.", "What a shell has below the lowest energy that is counted, as in the 2s bands of N, O and F, is left out, so its count can be short.", "Energies are from the valence-band top, and states are counted down to −12 eV, or −17 for Rb 4p and Ge 4s. A shell may have gaps between its marks, so its centre is a mean and needn't be a level. Weight in a distant band can pull a mark far out, and the centre too.", "The shares of the highest filled and the lowest empty state are means over any states that are degenerate with them. Those within 0.3 eV can differ, since a flatter band nearby can outweigh that state.", "The rest of the states lies in shells that aren't named, such as most elements' outer s, or in no orbital, as between the atoms. Most metals' empty p shells aren't projected on, so their neighbours' counts and shares take in part of that weight.", "These states are calculated without spin–orbit coupling, which would split Rb 4p.", "The remaining notes are on the crystal's structure and ground state.", "In a wide-gap oxide of Ti, V, Nb, Ta, Mo or W, the gap in r²SCAN is typically 0 to 15% below the measured edge of absorption, by our tests."], "structure": {"cell": {"a": 7.072, "c": 10.218}, "sites": [["Rb", "2a", 0, 0, 0], ["Ge", "6k", 0.4539, 0.0442, 0.25], ["Nb", "2c", "1/3", "2/3", 0], ["O", "6k", 0.4031, 0.2641, 0.25], ["O", "12l", 0.1059, 0.4359, 0.1105]], "relaxed_in": "r²SCAN", "starting_structure": "a measured one from the Crystallography Open Database"}, "values": {"filled_shells": {"Rb 4p": {"electrons_per_atom": 6.0, "centre_eV": -8.06, "lower_mark_eV": -8.1, "upper_mark_eV": -7.9}, "Ge 4s": {"electrons_per_atom": 0.5, "centre_eV": -7.3, "lower_mark_eV": -8.0, "upper_mark_eV": -5.0}, "Ge 4p": {"electrons_per_atom": 0.9, "centre_eV": -4.02, "lower_mark_eV": -5.8, "upper_mark_eV": -1.8}, "Nb 4d": {"electrons_per_atom": 2.5, "centre_eV": -3.48, "lower_mark_eV": -5.9, "upper_mark_eV": -1.9}, "O 2p": {"electrons_per_atom": 5.0, "centre_eV": -2.18, "lower_mark_eV": -5.5, "upper_mark_eV": -0.5}}, "shares_within_0.3_eV_of_the_valence_band_top_percent": {"O 2p": 98, "the rest": 1}, "shares_within_0.3_eV_of_the_conduction_band_bottom_percent": {"Nb 4d": 62, "O 2p": 16, "Ge 4s": 8, "Ge 4p": 6, "the rest": 8}, "shares_of_the_highest_filled_state_percent": {"O 2p": 99, "the rest": 1}, "shares_of_the_lowest_empty_state_percent": {"Nb 4d": 54, "Ge 4s": 15, "O 2p": 14, "Ge 4p": 4, "the rest": 14}}, "ground_state": {"method": "r²SCAN", "program": "our DFT code", "energy_above_hull_meV_per_atom": 10, "magnetic_order": "none"}, "notes_on_the_results": {"notes": ["The highest energy at which Rb 4p holds most of the states is −7.98 eV, with no empty range between that and the next filled states."]}, "run_times": {"this_property": ["Our DFT code, r²SCAN single point with density of states (28 atoms, 48 k-points, 486-point k-mesh for the density of states): 49 s on 16 vCPUs (AMD EPYC)."]}}